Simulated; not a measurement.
{"formula": "ScRh", "space_group": "Pm-3m", "property": "a structure, formation energy and energy above competing phases from up to four learned potentials", "method": {"name": "a look by learned potentials, starting from the crystal as relaxed in r²SCAN", "program": "UPET 0.3.1; MACE 0.3.16; ASE 3.30", "run_in": "the learned potential PET-MAD", "as_run": ["Learned potentials relaxed the crystal again, with its symmetry kept, so the structure and all values here come from their relaxations and not from DFT's. They give no moments and no gap. This is PET-MAD's structure."], "in_general": "Up to four learned potentials, and not DFT, relax the crystal, its elements and its likeliest competing phases: PET-MAD 1.6 and PET-OMATPES, which learned r²SCAN, and PET-OMat and MACE-MPA-0, which learned PBE. The first that suits it gives the values. None has dispersion or tells magnetic orders apart. For nine in ten dense, nonmagnetic crystals, volume was within 1% of r²SCAN's, and energy above competing phases within 25 meV per atom. ASE relaxes each structure, and our own scripts compare their energies. A gas is taken as a solid, with a fixed correction to r²SCAN's gas in the potentials that learned that functional."}, "notes": ["potential | learned from | space group | volume (Å³ per atom) | formation energy (eV per atom) | height above the lowest mixture (meV per atom)", "Fixed settings of the potentials' relaxations of a crystal and its competing phases, unless a run says otherwise: BFGS moves the atoms and the cell together, in steps of up to 0.15 Å, until the forces are under 0.003 eV/Å or ten energies in a row lie within 0.04 meV per atom. It stops after 300 steps, or fewer in a cell of over 20 atoms, and has then settled only if its energy moved by under 2 meV per atom in the last fifth of those steps."], "structure": {"cell": {"a": 3.21}, "sites": [["Sc", "1a", 0, 0, 0], ["Rh", "1b", 0.5, 0.5, 0.5]], "relaxed_in": "r²SCAN", "starting_structure": "a measured one from the Crystallography Open Database"}, "values": {"volume_in_a_learned_potential_at_its_own_relaxed_structure_in_Å³_per_atom": 16.48, "formation_energy_in_a_learned_potential_at_its_own_relaxed_structures_in_eV_per_atom": -1.095, "energy_above_competing_phases_in_a_learned_potential_at_its_own_relaxed_structures_in_meV_per_atom": -130}, "notes_on_the_results": {"notes": ["Learned potentials relaxed the crystal again, with its symmetry kept, so the structure and all values here come from their relaxations and not from DFT's. They give no moments and no gap. This is PET-MAD's structure.", "Relaxed ScRh: space group Pm-3m, 2 atoms in the primitive cell, 16.48 Å³ per atom, 7.45 g/cm³", "{\"group\": \"Pm-3m\", \"cell\": {\"a\": 3.206}, \"sites\": [[\"Sc\", \"1a\", 0, 0, 0], [\"Rh\", \"1b\", 0.5, 0.5, 0.5]]}", "Neighbours: Sc has 8 Rh at 2.78 Å and 6 Sc at 3.21 Å. Rh has 8 Sc at 2.78 Å and 6 Rh at 3.21 Å.", "PET-MAD | r²SCAN | Pm-3m | 16.48 | −1.095 | −130", "PET-OMATPES | r²SCAN | Pm-3m | 16.63 | −1.080 | −139", "PET-OMat | PBE | Pm-3m | 16.88 | −1.002 | −127", "MACE-MPA-0 | PBE | Pm-3m | 16.77 | −1.024 | −124", "Each potential's energies are on its own scale. It relaxed the elements too, and the listed phases that were likeliest to compete: 2 compounds of other formulas. In PET-MAD the energy above these competing phases is −130 meV per atom, which is the height above the mixture.", "In each potential, the lowest mixture is 61% Sc₆Rh₅ (from Alexandria, space group Immm) and 39% Sc₃Rh₄ (from Alexandria, space group R-3), by atoms.", "Relaxing the crystal took 2 steps in PET-MAD, 2 steps in PET-OMATPES (from PET-MAD's result), 2 steps in PET-OMat and 2 steps in MACE-MPA-0."]}, "run_times": {"this_calculation": ["The learned potentials MACE-MPA-0, PET-MAD, PET-OMat and PET-OMATPES, relaxation in each, 7 runs: from 12 s (2 atoms) to 26 s (11 atoms) on 4 vCPUs (AMD EPYC), summing to 2.5 min."]}}